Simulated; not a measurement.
{"formula": "NiRh2F12", "space_group": "P-1", "property": "lattice thermal conductivity", "of": {"temperature_K": 600}, "method": {"name": "the phonons' Boltzmann equation with three-phonon, four-phonon and isotope scattering but none by spins, and wave-like tunnelling between branches, on forces from r²SCAN+U+rVV10", "program": "The DFT code, phono3py 4.13 and FourPhonon 1.3, with our own scripts for the force constants", "known_error": "Our test against measurement left out runs that failed such a check."}, "notes": ["The crystal is taken as perfectly ordered, and any mixing of its elements on one kind of site, as in a solid solution, would usually lower the conductivity, and greatly if their masses differ widely.", "The forces are those of the antiferromagnetic state that was calculated, at 0 K. Heat that the spins carry is left out, and so is their scattering of phonons. That scattering would lower the lattice's part, above all where the spins are disordered. In our test at 300 K, MnF₂, MnO and MnTe, and NiO and Fe₂O₃ with a U, came out at 0.7 to 1.4 times their measured conductivities, but Cr₂O₃ at 3.4 times.", "An element's sites are numbered in the order in which the structure lists them.", "Wavevectors q are in the reciprocal axes of the conventional cell.", "The remaining notes are on the crystal's structure and ground state.", "r²SCAN+U+rVV10 can choose the wrong magnetic order, or give one to a crystal that really has none."], "caution": "Some of these results are doubtful; see the notes after them.", "structure": {"cell": {"a": 4.853, "b": 5.304, "c": 8.313, "alpha": 74.29, "beta": 89.48, "gamma": 62.58}, "sites": [["Ni", "1a", 0, 0, 0], ["Rh", "2i", 0.2548, 0.5031, 0.7428], ["F", "2i", 0.0198, 0.2596, 0.1259], ["F", "2i", 0.0341, 0.2587, 0.4409], ["F", "2i", 0.0637, 0.2455, 0.7931], ["F", "2i", 0.4518, 0.7343, 0.7026], ["F", "2i", 0.4648, 0.7445, 0.0526], ["F", "2i", 0.4678, 0.7435, 0.3664]], "relaxed_in": "r²SCAN+U+rVV10 (U = 2.4 eV on Ni)", "starting_structure": "a guess, made by putting other elements into another crystal's structure, and relaxing or resizing it with learned potentials"}, "values": {"conductivity_W_per_m_K": null}, "ground_state": {"method": "r²SCAN+U+rVV10", "program": "dft", "energy_above_hull_meV_per_atom": 0, "magnetic_order": "antiferromagnetic"}, "notes_on_the_results": {"notes": ["The conductivity isn't settled, since much of the heat would pass by tunnelling between modes, which this method overestimates in a crystal of weakly bound layers, chains or molecules.", "The solution itself came to 1.01 W/(m K), as a mean over directions. That and the figures below may be far off, and count as no values. The force constants were fitted to the forces in 70 randomly displaced supercells, with Born charges found by perturbation theory with PBEsol+U, on the crystal as relaxed in that, with a U of 6.2 eV on Ni and 3.5 eV on Rh.", "By direction, the solution came to 1.12 W/(m K) along a, 1.23 along b and 0.74 along c, and its principal values are 0.69, 1.11 and 1.24. The lowest lies 8° from the normal to a and b. The lowest isn't settled, since much of it is tunnelling between modes, which this method overestimates across weakly bound layers or chains.", "The heat capacity is 3.22 MJ/(m³ K). In displacements as large as classical thermal motion's, the cubic forces are 25% of the harmonic ones. The strongest bonds set that figure, which says little of a loosely held atom. Over all the modes, most of which carry little heat, the phonons' widths are on average 7.3% of their frequencies, and would be 4.3% without four-phonon scattering. Four-phonon collisions make 28% of the scattering of those that carry the heat.", "Half of the heat is carried by phonons below 46 cm⁻¹, and nine tenths below 224, in a spectrum that reaches 711 and whose widest gap runs from 378 to 473. Half is carried by free paths of over 5.1 nm, in modes that hold 0.93% of the heat capacity. Half is carried by phonons that are faster than 2.0 km/s, and half by those that live longer than 2.2 ps. These medians follow whichever modes still carry the heat, so more scattering can raise them.", "By frequency, in steps of 100 cm⁻¹ from zero, the shares of the heat are 84, 5, 4, 1, 1 and 3%, with 2% above 600. By branch, counted from the lowest at each wavevector, the first 6 carry 24, 31, 25, 2, 2 and 1%, and the other 39 together 15%.", "These are the 8 modes with the largest shares of the heat on this mesh of 495 wavevectors, each with its number of equivalent wavevectors, its frequency, speed and lifetime, and their joint share: branch 3 at q = (1/11, 1/11, 0), ×2, 26 cm⁻¹, 3.7 km/s, 7.6 ps, 2.4%; branch 3 at q = (0, 1/9, 0), ×2, 31 cm⁻¹, 3.8 km/s, 6.6 ps, 2.4%; branch 2 at q = (1/11, 1/11, 0), ×2, 16 cm⁻¹, 2.3 km/s, 18 ps, 2.2%; branch 2 at q = (0, 1/9, 0), ×2, 18 cm⁻¹, 2.5 km/s, 12 ps, 2.0%; branch 3 at q = (1/11, −2/99, 0), ×2, 29 cm⁻¹, 3.5 km/s, 5.5 ps, 1.8%; branch 2 at q = (1/11, −2/99, 0), ×2, 16 cm⁻¹, 2.1 km/s, 13 ps, 1.4%; branch 2 at q = (0, 1/9, 1/5), ×2, 21 cm⁻¹, 2.0 km/s, 12 ps, 1.3%; branch 3 at q = (0, 0, 1/5), ×2, 27 cm⁻¹, 3.1 km/s, 4.4 ps, 1.3%. The modes nearest Γ also stand for the longer waves that the mesh misses, so their shares, and those of the lowest frequencies, depend on the mesh. The four-phonon rates are sampled at random, so the lifetime and share of a mode that is scattered mostly that way can be far off.", "It would be 32% higher without four-phonon scattering, the same with one isotope of each element, and 1% lower by relaxation times, which treat every collision as resisting the flow. Tunnelling between modes gives 38% of it, or 0.38 W/(m K), which is left out of the shares of the heat above. Our own correction for the longest sound waves, which phono3py's mesh samples poorly, gives 8% of the conductivity. In grains of 100 nm, whose walls scatter every phonon, it is 0.96 W/(m K), or 95% as much. That includes 0.38 W/(m K) of tunnelling, which was calculated again with the walls' scattering added to the modes' widths. Of the heat in those grains, tunnelling aside, half is carried below 48 cm⁻¹ and nine tenths below 239, and the lowest three branches carry 77%. Tunnelling isn't calculated again for the mean values without four-phonon scattering and with one isotope of each element, but is held at 0.38 W/(m K).", "By the fitted force constants, the lowest optical mode at Γ is 78 cm⁻¹, with 60% of its kinetic energy on F (19% on F4 and 17% on F2) and 40% on Rh; and the lowest mode of the waves that double the cell, at q = (0, 0, 1/2), is 28 cm⁻¹, with 46% of its kinetic energy on F, 41% on Rh and 13% on Ni. Under 40 cm⁻¹ the fit can be off by tens of cm⁻¹, and can hide a weak instability. A mode can be low because its atoms are heavy, so these shares needn't show which atom is held most loosely.", "At 600 K its phonons are strongly damped. Heat then also shifts their frequencies, which is left out, and can change the value by a third or more.", "A separate calculation of its harmonic spectrum, by frozen waves, found no imaginary mode at its own wavevectors.", "The remaining notes are on the crystal's structure and ground state.", "The crystal has moments on Rh, which has no U, and in our tests on such compounds the gap in r²SCAN+U+rVV10 was typically a third of HSE06's.", "The ground state leaves out spin–orbit coupling, which is strong on Rh, and can change or remove the moments, and with them the order and any gap."]}, "run_times": {"this_property": ["Drawing of randomly displaced supercells: 4 s on 4 vCPUs (Intel Xeon).", "r²SCAN+U+rVV10 single point, 74 runs (spin-polarised): from 1.9 min (90 atoms, 15 k-points) to 27 min (150 atoms, 12 k-points) on 16 vCPUs, summing to 9.0 h.", "PBEsol+U single point, 3 runs (30 atoms, spin-polarised): from 7 s (36 k-points) to 26 s (96 k-points) on 16 vCPUs, summing to 44 s.", "PBEsol+U search for the lowest filling of the orbitals (30 atoms, 8 k-points, spin-polarised, light settings): 1.8 min on 4 vCPUs (AMD EPYC).", "PBEsol+U relaxation, 3 runs (30 atoms, spin-polarised): from 19 s (48 k-points, 2 steps) to 58 s (54 k-points, 12 steps) on 16 vCPUs (AMD EPYC), summing to 1.9 min.", "PBEsol+U single point with band energies, 2 runs (30 atoms, 96 k-points, spin-polarised): 25 s (bands at 30 k-points) and 69 s (bands at 178 k-points) on 16 vCPUs.", "PBEsol+U DFPT permittivity and Born charges with their ground state (30 atoms, 96 k-points, further k-points of its own for the field's response, spin-polarised): 5.5 min on 16 vCPUs (AMD EPYC).", "phono3py and FourPhonon, phonon Boltzmann transport with three-phonon scattering and randomly sampled four-phonon processes, after a fit of force constants to given forces (15 atoms, 495 three-phonon q-points): 11 min on 16 vCPUs (AMD EPYC).", "Together these used 150 vCPU-hours."]}}